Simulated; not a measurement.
{"formula": "BaHgNpBr6", "space_group": "P312", "property": "electric field gradients and quadrupole couplings", "method": {"name": "r²SCAN+rVV10", "program": "dft", "known_error": "These runs use the DFT code's usual PAW data, as the ground state did."}, "notes": ["The gradients are for atoms at rest. Vzz is the tensor's principal value of largest size. A coupling is the size of eQVzz/h, for the isotope's tabulated quadrupole moment Q (Stone, IAEA, INDC(NDS)-0833, 2021).", "Spin–orbit coupling is left out, which can move the gradients at and beside Hg and Np. In our tests it moved some heavy elements' by next to nothing, and Bi's in Bi₂Se₃ by over half.", "We haven't compared a gradient at Hg with measurement, so the known error doesn't cover it.", "The gradients are those of the magnetic state, whose order, uneven filling of the orbitals or slight distortion can give a site a gradient or an asymmetry that the structure's symmetry forbids. Where it makes a site's atoms differ, the largest is given. An NQR line leaves out the hyperfine field of that order, which would split it.", "The remaining notes are on the crystal's structure and ground state.", "A partly filled 5f shell has several states in r²SCAN, and a calculation can end in one that is up to 0.1 eV per atom above the lowest, with another gap and another ranking of the magnetic orders.", "The ground state's moments on neptunium are the spins alone, without the orbital moments that spin–orbit coupling brings. The real moments on neptunium, and their order, may be quite different, or they may vanish.", "r²SCAN puts the filled 5f levels of neptunium too high and the empty ones too low, so the real gap may be much wider than r²SCAN's, as it was by 1.5 to 2 eV in our tests of three dioxides.", "r²SCAN+rVV10 can choose the wrong magnetic order, or give one to a crystal that really has none."], "caution": "The crystal's structure or ground state is in some doubt; see the notes after the results.", "structure": {"cell": {"a": 7.995, "c": 6.73}, "sites": [["Ba", "1a", 0, 0, 0], ["Hg", "1d", "1/3", "2/3", 0.5], ["Np", "1e", "2/3", "1/3", 0], ["Br", "6l", 0.3751, 0.061, 0.7601]], "relaxed_in": "r²SCAN+rVV10", "starting_structure": "a calculated one from the Alexandria database"}, "values": {"sites": {"Ba": {"Vzz_1e21_V_per_m2": 5.11, "asymmetry": 0.0, "isotope": "137Ba", "quadrupole_coupling_size_MHz": 29.1, "highest_NQR_line_MHz": 14.6}, "Hg": {"Vzz_1e21_V_per_m2": 0.74, "asymmetry": 0.0, "Vzz_axis": "along c", "isotope": "201Hg", "quadrupole_coupling_size_MHz": 6.94, "highest_NQR_line_MHz": 3.47}, "Np": {"Vzz_1e21_V_per_m2": null}, "Br": {"Vzz_1e21_V_per_m2": 9.85, "asymmetry": 0.62, "isotope": "79Br", "quadrupole_coupling_size_MHz": 73.5, "highest_NQR_line_MHz": 39.0}}}, "ground_state": {"method": "r²SCAN+rVV10", "program": "dft", "energy_above_hull_meV_per_atom": 191, "magnetic_order": "ferromagnetic", "kind_of_order_is_decided_in_this_method": false}, "notes_on_the_results": {"notes": ["In 10²¹ V/m², Vzz comes out as −0.44 (asymmetry 0.00) at Np. That isn't given as a value, since the f shell may be partly filled, and this calculation can't be relied on for which of its orbitals are filled.", "The remaining notes are on the crystal's structure and ground state.", "The crystal's relaxation moved far from the starting structure.", "The crystal's strongest bonds, judged by their lengths, formed layers before its relaxation, and now form a three-dimensional network.", "The magnetic order is undecided, since the lowest states are too close to rank with confidence.", "The gap depends on the order: in r²SCAN+rVV10 and on the same k-points, another state, with opposed spins and no net moment, has a gap that is 0.08 eV wider."]}, "run_times": {"this_property": ["r²SCAN+rVV10 single point with electric field gradients (9 atoms, 192 k-points, spin-polarised): 97 s on 4 vCPUs (Intel Xeon)."]}}